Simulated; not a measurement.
{"formula": "Zn2Te3O8", "space_group": "C2/c", "property": "relaxed structure and ground state", "method": {"name": "HSEsol", "program": "dft", "in_general": "The crystal is relaxed with density functional theory in a plane-wave PAW code, using HSEsol, a hybrid of PBEsol with a quarter of exact exchange at short range, with spin. DFT starts from a learned potential's guess (PET-MAD or PET-OMat) where that lies near the starting structure, and from the starting structure too where the guess goes far. A few collinear magnetic orders are tried wherever a moment survives, and the relaxation keeps the starting symmetry unless such an order lowers it. All this is at 0 K, for perfectly ordered crystals, without zero-point energy, spin–orbit coupling, a Hubbard U or long-range dispersion forces. Here r²SCAN relaxes each crystal first and searches its magnetic orders. HSEsol then relaxes it again on a coarser k-mesh, and its energy is corrected to the usual mesh by the change that r²SCAN shows between the two. In HSE06, where we tested it, that leaves an error of about 2 meV per atom in an insulator, and up to 20 in a metal. Where both functionals give a crystal no moments and a gap of over 0.15 eV, and r²SCAN shows that the coarser mesh displaces its structure, that is corrected in the same way.", "caveats": ["HSEsol keeps HSE06's screening length, which HSE06's authors chose partly by its agreement with 13 solids' measured band gaps, and this crystal may have been among them."]}, "values": {"volume_Å3_per_atom": 14.36, "density_g_per_cm3": 5.71, "formation_energy_eV_per_atom": -1.234, "band_gap_eV": 4.8, "least_direct_gap_eV": 4.8, "magnetic_order": "none"}, "structure": {"cell": {"a": 12.579, "b": 5.156, "c": 11.675, "beta": 99.6}, "sites": [["Zn", "8f", 0.2274, 0.2191, 0.3427], ["Te", "4e", 0, 0.8647, 0.25], ["Te", "8f", 0.1365, 0.2031, 0.0525], ["O", "8f", 0.0815, 0.0871, 0.3556], ["O", "8f", 0.1132, 0.1018, 0.6415], ["O", "8f", 0.196, 0.388, 0.1859], ["O", "8f", 0.2356, 0.5192, 0.4632]], "relaxed_in": "HSEsol", "starting_structure": "a measured one from the Crystallography Open Database", "before_relaxation": {"space_group": "C2/c", "cell": {"a": 12.71, "b": 5.21, "c": 11.82, "beta": 100}, "sites": [["Zn", "8f", 0.228, 0.2112, 0.3455], ["Te", "4e", 0, 0.8615, 0.25], ["Te", "8f", 0.1368, 0.196, 0.0544], ["O", "8f", 0.0788, 0.072, 0.356], ["O", "8f", 0.112, 0.12, 0.638], ["O", "8f", 0.197, 0.376, 0.1883], ["O", "8f", 0.239, 0.5, 0.465]]}}, "measured": ["Measured at an unlisted temperature: a = 12.710 Å, b = 5.210 Å, c = 11.820 Å and β = 100.00° (Naturwissenschaften 53, 273, 1966; COD 1528555). The relaxed volume is 3.1% smaller. In the measured cell, the relaxed fractional coordinates put every atom within 0.11 Å of its measured place."], "notes_on_the_results": {"notes": ["Relaxed Zn₂Te₃O₈: space group C2/c, 26 atoms in the primitive cell, 14.36 Å³ per atom, 5.71 g/cm³", "Neighbours: Zn has 6 O (5 at 1.99 to 2.19 and 1 at 2.55 Å) [ZnO₆ octahedron, uneven bonds, angles 72 to 106°; 1 more O at 3.03 Å]. Te1 has 4 O (2 at 1.86 and 2 at 2.06 Å). Te2 has 4 O (3 at 1.87 to 1.93 and 1 at 2.26 Å). O1 has 1 Te at 1.86 Å and 1 Zn at 1.99 Å (Te–O–Zn 125°). O2 has 2 Te at 1.93 and 2.06 Å and 1 Zn at 2.19 Å. O3 has 1 Te at 1.87 Å and 2 Zn at 2.01 Å. O4 has 2 Te at 1.90 and 2.26 Å and 2 Zn at 2.08 and 2.55 Å. The shortest Zn–Zn distance is 3.47 Å.", "Formation energy: −1.234 eV per atom, from hcp Zn (space group P6_3/mmc), trigonal Te (space group P3_121) and O₂ molecules.", "Magnetism: no moments.", "r²SCAN had relaxed the crystal to 14.79 Å³ per atom.", "Band gap (HSEsol): 4.80 eV, direct, at the zone-boundary point k = (0.5, 0.5, −0.5). The conduction bands are as low at a point near k = (1, 0.13, 0), to within 0.01 eV. On this structure r²SCAN's gap is 3.99 eV, from a point near k = (0.75, 0.4, −0.25) to a point near k = (1, 0.13, 0), and its least direct gap is 4.02 eV. Here k is in the reciprocal axes of the conventional cell."]}, "run_times": {"this_calculation": ["r²SCAN single point, 3 runs (26 atoms): from 12 s (9 k-points) to 49 s (98 k-points) on 4 vCPUs, summing to 79 s.", "r²SCAN single point (26 atoms, 98 k-points): 10 s on 16 vCPUs (AMD EPYC).", "r²SCAN relaxation (26 atoms, 24 k-points, 9 steps): 37 s on 4 vCPUs (Intel Xeon 6975P-C).", "HSEsol relaxation (26 atoms, 9 k-points, 7 steps): 2.8 min on 16 vCPUs (AMD EPYC).", "r²SCAN single point with band energies, 3 runs (26 atoms, 24 k-points): from 9 s (bands at 30 k-points) to 14 s (bands at 64 k-points) on 16 vCPUs, summing to 35 s.", "HSEsol single point with band energies (26 atoms, 16 k-points, bands at 4 k-points): 73 s on 16 vCPUs (AMD EPYC).", "Together these used 85 vCPU-minutes."]}}